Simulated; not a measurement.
{"formula": "SrCaMn2O6", "space_group": "I-42m", "property": "electric field gradients and quadrupole couplings", "method": {"name": "r²SCAN+U (U = 1.7 eV on Mn)", "program": "dft", "known_error": "In our tests on 74 crystals, none a known magnet or with a U, 83 quadrupole couplings lay typically 10% from the measured ones, but small ones can be far off, and in four salts with nearly degenerate d orbitals Fe's Mössbauer splittings were mostly 1.6 to 3 times too large."}, "notes": ["The gradients are for atoms at rest. Vzz is the tensor's principal value of largest size. A coupling is the size of eQVzz/h, for the isotope's tabulated quadrupole moment Q (Stone, IAEA, INDC(NDS)-0833, 2021). A site's number counts its element's sites in the structure's order.", "The gradients are those of the magnetic state, whose order, uneven filling of the orbitals or slight distortion can give a site a gradient or an asymmetry that the structure's symmetry forbids. Where it makes a site's atoms differ, the largest is given. An NQR line leaves out the hyperfine field of that order, which would split it.", "The remaining notes are on the crystal's structure and ground state.", "In our tests on oxides, the gap in r²SCAN with a U missed measured ones by 0.5 eV on average, and was about as often too wide as too narrow.", "r²SCAN+U can choose the wrong magnetic order, or give one to a crystal that really has none."], "caution": "The crystal's structure or ground state is in some doubt; see the notes after the results.", "values": {"sites": {"Sr": {"Vzz_1e21_V_per_m2": -3.51, "asymmetry": 0.0, "isotope": "87Sr", "quadrupole_coupling_size_MHz": 25.9, "highest_NQR_line_MHz": 4.32}, "Ca": {"Vzz_1e21_V_per_m2": -2.09, "asymmetry": 0.0, "isotope": "43Ca", "quadrupole_coupling_size_MHz": 2.06, "highest_NQR_line_MHz": 0.441}, "Mn": {"Vzz_1e21_V_per_m2": 1.06, "asymmetry": 0.0, "Vzz_axis": "along c (towards a neighbouring O)", "isotope": "55Mn", "quadrupole_coupling_size_MHz": 8.49, "highest_NQR_line_MHz": 2.55}, "O1": {"Vzz_1e21_V_per_m2": 12.3, "asymmetry": 0.09, "isotope": "17O", "quadrupole_coupling_size_MHz": 7.63, "highest_NQR_line_MHz": 2.29}, "O2": {"Vzz_1e21_V_per_m2": 11.6, "asymmetry": 0.17, "isotope": "17O", "quadrupole_coupling_size_MHz": 7.16, "highest_NQR_line_MHz": 2.14}}}, "structure": {"cell": {"a": 5.289, "c": 7.616}, "sites": [["Sr", "2a", 0, 0, 0], ["Ca", "2b", 0, 0, 0.5], ["Mn", "4d", 0, 0.5, 0.25], ["O", "4c", 0, 0.5, 0], ["O", "8i", 0.2106, 0.2106, 0.2585]], "relaxed_in": "r²SCAN+U (U = 1.7 eV on Mn)", "starting_structure": "a calculated one from the Materials Project"}, "ground_state": {"method": "r²SCAN+U", "program": "dft", "energy_above_hull_meV_per_atom": 44, "magnetic_order": "antiferromagnetic"}, "notes_on_the_results": {"notes": ["By Löwdin's projections, Mn's d orbitals hold 4.98 electrons, and dxy + dx²−y² − (dxz + dyz)/2 − dz² is +0.01, with z along the axis of Vzz. These counts move charge from anions to cations, so they compare only between sites with like neighbours, and to about 0.03 electron. A positive imbalance makes Vzz more positive, but uneven p orbitals, which aren't counted, often outweigh it.", "The remaining notes are on the crystal's structure and ground state.", "In rougher runs, whose k-points may differ, another magnetic order has nearly the lowest one's energy, and a gap in r²SCAN+U that is about 0.3 eV narrower."]}, "run_times": {"this_property": ["r²SCAN+U single point with electric field gradients (10 atoms, 7×7×7 k-mesh, spin-polarised): 30 s on 4 vCPUs (AMD EPYC).", "r²SCAN+U single point (10 atoms, 7×7×7 k-mesh, spin-polarised): 48 s on 4 vCPUs (AMD EPYC).", "Together these used 5.2 vCPU-minutes."]}}